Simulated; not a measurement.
{"formula": "Ba3AgF7", "space_group": "Cmcm", "property": "lattice thermal conductivity", "of": {"temperature_K": 300}, "method": {"name": "harmonic phonons by finite displacements in r²SCAN", "program": "Our DFT code for the forces and phonopy 4.13 for the interpolation, with our own scripts for the force constants and sums", "known_error": "In our tests of r²SCAN, 11 of 136 crystals with a measured structure had an imaginary mode, and in 7 crystals whose lowest mode was at 20i to 73i cm⁻¹, VASP's lay within 9 cm⁻¹ of it."}, "notes": ["Wavevectors q are in the reciprocal axes of the conventional cell.", "The remaining notes are on the crystal's structure and ground state.", "r²SCAN puts Cu's and Ag's filled d levels too high, so such a compound's gap is typically 1 to 2 eV too narrow, and can close."], "caution": "The crystal's structure or ground state is in some doubt; see the notes after the results.", "structure": {"cell": {"a": 12.986, "b": 7.383, "c": 8.133}, "sites": [["Ag", "4a", 0, 0, 0], ["Ba", "4b", 0, 0.5, 0], ["Ba", "8g", 0.2041, 0.1261, 0.25], ["F", "4c", 0, 0.156, 0.25], ["F", "8g", 0.1248, 0.4539, 0.25], ["F", "16h", 0.1472, 0.1992, 0.5616]], "relaxed_in": "r²SCAN", "starting_structure": "a calculated one from the Alexandria database"}, "values": {"conductivity_W_per_m_K": null}, "ground_state": {"method": "r²SCAN", "program": "our DFT code", "energy_above_hull_meV_per_atom": 79, "magnetic_order": "none"}, "notes_on_the_results": {"notes": ["No conductivity was calculated, since the Boltzmann equation needs every phonon to be real.", "There are imaginary modes at 5 of the 6 wavevectors that were calculated. The lowest calculated mode is 49i cm⁻¹ at q = (1/2, 1/2, 0). It has 67% of its kinetic energy on F and 33% on Ba. F moves furthest. So the crystal would distort at 0 K, unless zero-point motion prevents it. Heat can make such a structure stable, which harmonic phonons can't show.", "The remaining notes are on the crystal's structure and ground state.", "The crystal's relaxation moved far from the starting structure."]}, "run_times": {"this_property": ["Our DFT code, r²SCAN single point (22 atoms, 4×4×4 k-mesh): 25 s on 4 vCPUs (AMD EPYC).", "Our DFT code, r²SCAN single point, 91 runs: from 9 s (22 atoms, 4×4×4 k-mesh) to 88 s (44 atoms, 32 k-points) on 16 vCPUs, summing to 58 min.", "Our DFT code, r²SCAN DFPT permittivity and Born charges with their ground state (22 atoms, 3×3×3 k-mesh, further k-points of its own for the field's response): 42 s on 16 vCPUs (Intel Xeon).", "phonopy, phonon spectrum and thermal properties from given force constants (22 atoms): 13 s on 4 vCPUs (Intel Xeon).", "phonopy, phonon density of states from given force constants (22 atoms): 4 s on 4 vCPUs (Intel Xeon).", "Together these used 16 vCPU-hours."]}}